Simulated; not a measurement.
{"formula": "Cs2RbK3F6", "space_group": "C2/m", "property": "relaxed structure and formation energy", "method": {"name": "r²SCAN", "program": "dft", "known_error": "On oxides and halides in our tests, it missed measured formation enthalpies by 0.07 eV per atom and volumes by 1% on average. Its competing phases and elements may have used any of our builds. Put on one zero, their energies agreed within 0.13 meV per atom in nine of ten, but about one magnetic run in fifty ended in another state."}, "notes": ["A learned potential took the relaxation's first steps, and DFT finished it. No distortion of lower symmetry was looked for, except any that an order of spins or orbitals brings, so the crystal may be unstable against one.", "The hull is built from a list of measured and predicted phases of these elements, in the same method. Most of those were relaxed by a learned potential and then loosely by DFT, which in a few left the potential's cell as it was.", "A label such as K1 counts that element's sites, in the structure's order.", "The formation energy is relative to bcc Cs, bcc Rb, bcc K and F₂ molecules.", "Our list of phases has no other structure of this formula, so none was compared.", "The gap of a halide in r²SCAN is typically 25 to 35% too narrow, by our tests."], "structure": {"cell": {"a": 17.314, "b": 3.955, "c": 7.954, "beta": 103.66}, "sites": [["Cs", "4i", 0.3336, 0, 0.6696], ["Rb", "2a", 0, 0, 0], ["K", "2c", 0, 0, 0.5], ["K", "4i", 0.3346, 0, 0.1655], ["F", "4i", 0.1581, 0, 0.6013], ["F", "4i", 0.1688, 0, 0.0622], ["F", "4i", 0.4939, 0, 0.2536]], "relaxed_in": "r²SCAN", "before_relaxation": {"source": "a calculated one from the Alexandria database", "space_group": "C2/m", "cell": {"a": 17.56, "b": 4.028, "c": 8.087, "beta": 103.59}, "sites": [["Cs", "4i", 0.3342, 0, 0.6701], ["Rb", "2a", 0, 0, 0], ["K", "2c", 0, 0, 0.5], ["K", "4i", 0.3352, 0, 0.1638], ["F", "4i", 0.1594, 0, 0.6005], ["F", "4i", 0.1688, 0, 0.0657], ["F", "4i", 0.4951, 0, 0.2542]]}}, "values": {"formation_energy_eV_per_atom": -2.874, "energy_above_hull_meV_per_atom": 20, "cohesive_energy_eV_per_atom": 3.7, "band_gap_eV": 6.48, "gap_is_direct": false, "least_direct_gap_eV": 6.53, "density_g_per_cm3": 3.66, "volume_Å3_per_atom": 22.05, "magnetic_order": "none", "dimensions_of_bonding": 3, "is_polar": false, "nearest_neighbours_Å": {"K–F": 2.66, "Rb–F": 2.84, "Cs–F": 2.9}, "neighbours": {"Cs": "6 F at 2.90 to 2.96 Å [CsF₆ octahedron, angles 84 to 95°]", "Rb": "6 F (4 at 2.84 and 2 at 2.85 Å) [RbF₆ octahedron, angles 85 to 95°]", "K1": "6 F (2 at 2.66 and 4 at 2.77 Å) [KF₆ octahedron, angles 85 to 95°]", "K2": "6 F at 2.67 to 2.79 Å [KF₆ octahedron, angles 85 to 95°]", "F1": "3 K (1 at 2.66 and 2 at 2.69 Å) and 3 Cs (2 at 2.95 and 1 at 2.96 Å)", "F2": "3 K (2 at 2.67 and 1 at 2.79 Å), 1 Rb at 2.85 Å and 2 Cs at 2.92 Å", "F3": "3 K (1 at 2.68 and 2 at 2.77 Å), 2 Rb at 2.84 Å and 1 Cs at 2.90 Å"}, "shortest_distances_of_other_pairs_Å": {"Cs–K": 3.94, "Cs–Rb": 3.94, "K–K": 3.95, "Rb–K": 3.95, "Cs–Cs": 3.95, "Rb–Rb": 3.95}, "lowest_mixture_of_other_formulas": [{"formula": "KF", "space_group": "Fm-3m", "share_of_atoms": 0.5, "formation_energy_eV_per_atom": -2.929, "structure_is_from": "the Materials Project"}, {"formula": "CsF", "space_group": "Fm-3m", "share_of_atoms": 0.333, "formation_energy_eV_per_atom": -2.856, "structure_is_from": "the Materials Project"}, {"formula": "RbF", "space_group": "Fm-3m", "share_of_atoms": 0.167, "formation_energy_eV_per_atom": -2.87, "structure_is_from": "the Materials Project"}], "energy_above_that_mixture_meV_per_atom": 20}, "notes_on_the_results": {"notes": ["No moments survive from a start with parallel spins.", "The band gap is indirect, from the zone-boundary point k = (0.5, 0.5, 0) to Γ. The least direct gap lies at Γ. Here k is in the reciprocal axes of the conventional cell."]}, "run_times": {"relaxation_and_ground_state": ["The learned potential PET-MAD, first guess at the structure, which DFT may not use (12 atoms): 14 s on 4 vCPUs (AMD EPYC).", "r²SCAN single point, 2 runs (12 atoms): 6 s (36 k-points, spin-polarised) and 24 s (160 k-points) on 4 vCPUs.", "r²SCAN relaxation (12 atoms, 36 k-points, 4 steps): 13 s on 4 vCPUs (Intel Xeon).", "r²SCAN single point with band energies (12 atoms, 36 k-points, bands at 89 k-points): 7 s on 16 vCPUs (Intel Xeon).", "r²SCAN single point with band energies (12 atoms, 36 k-points, bands at 12 k-points): 12 s on 4 vCPUs (Intel Xeon).", "Together these used 6.5 vCPU-minutes."]}}